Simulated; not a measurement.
{"formula": "ScHfCoIr", "space_group": "F-43m", "property": "surface energy and work function", "of": {"face": "(1 0 0)", "terminations": ["ScHf, with CoIr at 1.60 Å beneath it as cut", "CoIr, with ScHf at 1.60 Å beneath it as cut"]}, "method": {"name": "r²SCAN on a slab", "program": "dft", "known_error": "In our r²SCAN tests on four faces of Fe and Ni, work functions were 0.25 to 1.0 eV too low, and Fe's mean surface energy matched measurement; other magnets' are untested."}, "notes": ["The slab was started in the crystal's magnetic order, and no other was tried at the face.", "The surface stress is rough: in our test on one face of a metal, it went from 0.8 to 1.9 N/m with the mesh and the thickness.", "The moments are sizes, for each element's outermost atoms, however deep those lie. Each is within a sphere whose radius is about 0.4 of its atom's shortest bond, so a change in that bond at the face changes the value by that alone.", "The cut breaks 9.7 Co–Ir (3.21 Å), 9.7 Hf–Co (2.78 Å), 9.7 Hf–Ir (2.78 Å), 9.7 Sc–Co (2.78 Å), 9.7 Sc–Hf (3.21 Å) and 9.7 Sc–Ir (2.78 Å) bonds per nm², for the two new faces together.", "The slab's two sides differ, so its energy and stress are their means, and any pair of numbers is in the order of the terminations.", "The slab is bare and stoichiometric. A learned potential (PET-OMat) chose its cut and starting positions, from which r²SCAN relaxed it, with its middle held. A reconstruction may have been missed, and no other thickness was tried.", "The values leave out spin–orbit coupling.", "The remaining notes are on the crystal's structure and ground state.", "r²SCAN can give a metal moments that are too large, or that the real one lacks, and can choose the wrong order."], "caution": "Some of these results are doubtful; see the notes after them.", "structure": {"cell": {"a": 6.416}, "sites": [["Sc", "4a", 0, 0, 0], ["Hf", "4b", 0.5, 0.5, 0.5], ["Co", "4c", 0.25, 0.25, 0.25], ["Ir", "4d", 0.75, 0.75, 0.75]], "relaxed_in": "r²SCAN", "starting_structure": "a calculated one from the Alexandria database", "slab": {"atoms": 16, "thickness_A": 12.8, "surface_cell": {"a": 4.54, "b": 4.54, "gamma": 90.0}}}, "values": {"mean_surface_energy_J_per_m2": 2.56, "work_function_eV": [3.75, 4.32], "mean_tensile_surface_stress_averaged_over_directions_N_per_m": 1.5, "outer_atoms_move_out_from_slab_middle_A": [{"Sc": 0.04, "Hf": -0.12}, {"Co": -0.09, "Ir": -0.22}], "moment_within_spheres_of_topmost_atoms_μB": [{"Co": 1.58}, {"Co": 1.8}], "their_moment_within_spheres_in_the_crystal_μB": [{"Co": 1.51}, {"Co": 1.51}]}, "ground_state": {"method": "r²SCAN", "program": "dft", "energy_above_hull_meV_per_atom": 0, "magnetic_order": "ferromagnetic"}, "notes_on_the_results": {"notes": ["Those differ slightly, which adds to the error of any difference between the runs, and can by itself fail a check.", "Another cut of this face gives 2.42 J/m²."]}, "run_times": {"this_property": ["The learned potential PET-OMat, first guess at the structure, which DFT may not use (4 atoms): 14 s on 4 vCPUs (Intel Xeon).", "The learned potential PET-OMat, screening and relaxations of candidate slabs, 3 runs (at most 96 atoms): from 25 s (1 face) to 71 s (8 faces) on 16 vCPUs, summing to 2.0 min.", "r²SCAN relaxation in a fixed cell, 5 runs (spin-polarised, cell with vacuum): from 35 s (12 atoms, 64 k-points, 6 steps) to 4.6 min (24 atoms, 40 k-points, 6 steps) on 16 vCPUs (Intel Xeon), summing to 14 min.", "r²SCAN single point, 7 runs (spin-polarised): from 35 s (12 atoms, 144 k-points, cell with vacuum) to 4.0 min (32 atoms, 81 k-points, cell with vacuum) on 16 vCPUs (Intel Xeon), summing to 18 min.", "r²SCAN single point, 2 runs (4 atoms, spin-polarised): 2.4 min (2,592 k-points) and 2.9 min (3,024 k-points) on 4 vCPUs (Intel Xeon).", "r²SCAN single point (4 atoms, 3,132 k-points, spin-polarised): 19 min on 4 vCPUs (Intel Xeon).", "Together these used 11 vCPU-hours.", "These runs were for 5 cuts of its faces together."]}}